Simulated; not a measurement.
{"formula": "Mg2Ga4Sn", "space_group": "P-1", "property": "Mössbauer parameters", "of": {"nucleus": "119Sn"}, "method": {"name": "r²SCAN", "program": "dft", "known_error": "In our tests its isomer shifts missed 27 measured ones by 0.12 mm/s on average, and its splittings were typically a quarter off, and too large for tin(II)."}, "notes": ["The parameters are for atoms at rest. Velocities are for the γ ray of 23.87 keV. The splitting has the sign of eQVzz, for the excited level's tabulated quadrupole moment Q of −132 mb (Stone, IAEA, INDC(NDS)-0833, 2021).", "The isomer shift is against CaSnO₃ or SnO₂, from the density at the nucleus by a straight line that is fitted to the measured shifts of 27 sites. How well it ranks similar crystals hasn't been tested.", "Spin–orbit coupling is left out, which can move the gradients at and beside Sn. In our tests it moved some heavy elements' by next to nothing, and Bi's in Bi₂Se₃ by over half.", "Where the asymmetry is near 1, the signs and Vzz's axis say little.", "The remaining notes are on the crystal's structure and ground state.", "r²SCAN puts grey tin, the reference for Sn, about 0.1 eV per atom too far below white tin, the metal (against the real difference in Mehl et al., arXiv:2010.07168). So a metal's formation energy can be about 0.1 eV too high for each Sn atom, as our fit to measured intermetallics also finds, with a wide scatter. That changes its energy above the hull only where elemental Sn is a competing phase."], "structure": {"cell": {"a": 6.461, "b": 6.524, "c": 7.924, "alpha": 110.38, "beta": 96.07, "gamma": 108.73}, "sites": [["Mg", "1a", 0, 0, 0], ["Mg", "1h", 0.5, 0.5, 0.5], ["Mg", "2i", 0.0051, 0.2491, 0.4711], ["Ga", "2i", 0.1519, 0.3645, 0.8769], ["Ga", "2i", 0.183, 0.5034, 0.2298], ["Ga", "2i", 0.2606, 0.9716, 0.3144], ["Ga", "2i", 0.393, 0.1839, 0.6834], ["Sn", "2i", 0.3728, 0.8136, 0.8193]], "relaxed_in": "r²SCAN", "starting_structure": "a calculated one from the Alexandria database"}, "values": {"sites": {"Sn": {"isomer_shift_mm_per_s": 2.44, "quadrupole_splitting_mm_per_s": 0.74, "Vzz_1e21_V_per_m2": -8.0, "asymmetry": 0.85, "Vzz_axis": "at 59° to its shortest bond (to Ga)"}}}, "ground_state": {"method": "r²SCAN", "program": "dft", "energy_above_hull_meV_per_atom": 111, "magnetic_order": "none"}, "notes_on_the_results": {"notes": ["By Löwdin's projections, Sn's valence shell holds 1.56 s and 2.72 p electrons, of which the p orbital along the axis of Vzz holds 1.00 electrons, and the two across it 0.86 each on average. These counts move charge from anions to cations, so they compare only between sites with like neighbours, and to about 0.03 electron. In our tests an imbalance of under 0.2 electron followed the gradient poorly. In a few test crystals an s electron was worth about +3.6 mm/s of shift, and a p electron −0.4.", "The remaining notes are on the crystal's structure and ground state.", "The crystal's relaxation began in space group P1 with 14 atoms in the primitive cell, and ended within 0.03 Å of the higher symmetry of space group P-1."]}, "run_times": {"this_property": ["r²SCAN single point with electric field gradients, 2 runs (14 atoms): 49 s (336 k-points) and 2.4 min (720 k-points) on 16 vCPUs (Intel Xeon).", "r²SCAN single point (14 atoms, 336 k-points): 2.0 min on 16 vCPUs (Intel Xeon).", "Together these used 84 vCPU-minutes."]}}